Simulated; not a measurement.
{"formula": "Sr2InMoO6", "space_group": "P2_1/c", "property": "band gap", "method": {"name": "HSE06, without phonons or spin–orbit coupling", "program": "dft", "known_error": "In our one test on a magnet of a 4d or 5d metal HSE06's gap was about 2 eV wider than the measured one, and in 44 magnetic insulators of 3d metals it missed by 0.7 eV on average."}, "notes": ["Those differ slightly, which adds to the error of any difference between the runs, and can by itself fail a check.", "HSE06 with spin–orbit coupling isn't set up here for magnets.", "Spin–orbit coupling, which is left out, may change this gap.", "An atomic sphere holds only a third to three quarters of a 4d or 5d ion's spin.", "Coordinates of k are in the reciprocal axes of the conventional cell.", "The remaining notes are on the crystal's structure and ground state.", "The gap in r²SCAN+U may be too narrow, but a U on Mo or W can also open a gap in a crystal that is really a metal.", "r²SCAN+U can choose the wrong magnetic order, or give one to a crystal that really has none.", "A U can give moments to a compound with one d electron that really has none, as it does the metal SrVO₃, and VO₂, whose ions really pair."], "caution": "Some of these results are doubtful; see the notes after them.", "values": {"band_gap_eV": 1.66, "gap_type": "direct", "valence_top_at": "Γ", "conduction_bottom_at": "Γ", "least_direct_gap_eV": 1.66, "band_gap_with_spin_orbit_eV": null, "sizes_of_the_largest_moments_within_atomic_spheres_μB": {"Mo": 0.51}}, "structure": {"cell": {"a": 5.694, "b": 5.74, "c": 9.883, "beta": 124.66}, "sites": [["Sr", "4e", 0.2557, 0.0318, 0.7513], ["In", "2a", 0, 0, 0], ["Mo", "2d", 0.5, 0, 0.5], ["O", "4e", 0.189, 0.0196, 0.2585], ["O", "4e", 0.2663, 0.6988, 0.0321], ["O", "4e", 0.3343, 0.2213, 0.0402]], "relaxed_in": "r²SCAN+U (U = 2.7 eV on Mo)", "starting_structure": "a calculated one from the Alexandria database"}, "ground_state": {"method": "r²SCAN+U", "program": "dft", "energy_above_hull_meV_per_atom": 8, "band_gap_eV": 1.18, "magnetic_order": "ferromagnetic"}, "notes_on_the_results": {"notes": ["Both edges belong to the majority spin.", "The valence bands are as high at a point near k = (0.09, 0, −0.25), to within 0.01 eV.", "HSE06 can hold up moments and open a false gap in a compound of a 4d or 5d metal that is really a metal, as many ruthenates and molybdates are."]}, "run_times": {"this_property": ["HSE06 single point with band energies (20 atoms, 36 k-points, bands at 7 k-points, spin-polarised): 90 s on 16 vCPUs (AMD EPYC).", "PBEsol+U single point, 2 runs (20 atoms, 12 k-points, spin-polarised): 9 to 11 s each on 4 vCPUs (AMD EPYC).", "PBEsol+U search for the lowest filling of the orbitals (20 atoms, 12 k-points, spin-polarised, light settings): 2.1 min on 4 vCPUs (AMD EPYC).", "HSE06 single point with band energies (20 atoms, 36 k-points, bands at 7 k-points, spin-polarised): 5.3 min on 16 vCPUs (AMD EPYC).", "Together these used 2.0 vCPU-hours."]}}